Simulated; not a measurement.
{"formula": "LaSeF", "space_group": "P6_3/mmc", "property": "point defect", "of": {"defect": "interstitial La"}, "method": {"name": "DD-RSH-CAM supercell at one k-point, with the atoms held where r²SCAN left them after a search in PBEsol, and corrected for its size", "program": "VASP 6.6.1, with our DFT code for the band gap and the permittivities, and pydefect 0.10.1 for the correction", "known_error": "This sort of defect wasn't checked systematically, but donors' levels deeper than 0.1 eV were 0.4 eV from measured ones on average, and anion vacancies' 0.2 eV."}, "notes": ["Charges from +3 to −1 were calculated, in a supercell of 48 atoms whose images lie 11.0 Å apart. There, at one mean-value k-point, away from Γ, VASP relaxed 13 defect structures with PBEsol, and then, with r²SCAN, the best at each charge that the defect held. A relaxation stops, often at its first step in the second functional, once it is predicted to gain under 4 meV more in the first or 8 meV in the second, and that gain is counted. One that runs out of steps may have up to 50 meV left. The size correction (after Kumagai and Oba) uses a static permittivity of 18 to 21 by axis.", "Each charge's spin was chosen at a k-point that splits degenerate levels, and in PBEsol unless another came close there, so a higher one may be the true one. Only its likeliest places were calculated, so a lower one may have been missed. Only the nearest neighbours are listed, so longer bonds may be left out.", "In our tests on seven alkali halides, DD-RSH-CAM's gap was within 0.45 eV of the measured one in five, and 0.8 and 1.3 eV too wide in the two fluorides. So this gap may be too wide, and levels may lie nearer one edge or both than is given.", "The remaining notes are on the crystal's structure and ground state.", "The gap in r²SCAN is typically 20 to 30% too narrow, by our tests."], "caution": "Some of these results are doubtful; see the notes after them.", "values": {"host_band_gap_eV": 3.06, "stable_charges": null, "transition_levels": [{"charges": "+3/+1", "above_valence_band_eV": null, "below_conduction_band_eV": null}, {"charges": "+1/0", "above_valence_band_eV": null, "below_conduction_band_eV": null}]}, "structure": {"cell": {"a": 4.223, "c": 8.247}, "sites": [["La", "2c", "1/3", "2/3", 0.25], ["Se", "2a", 0, 0, 0], ["F", "2d", "1/3", "2/3", 0.75]], "relaxed_in": "r²SCAN", "starting_structure": "a calculated one from the Materials Project"}, "ground_state": {"method": "r²SCAN", "program": "our DFT code", "energy_above_hull_meV_per_atom": 0, "magnetic_order": "none"}, "notes_on_the_results": {"notes": ["VASP then ran DD-RSH-CAM on five of the defect's structures and on the perfect cell, with the atoms held. Those are the states that were stable in r²SCAN or might become so, with any other spin that lay lowest in PBEsol but that neither of the two could hold, and the hybrid hasn't tested any other charge. The valence-band top is the perfect cell's highest level, moved by r²SCAN's step from its k-point to the true top, and the gap of 3.1 eV is DD-RSH-CAM's by our DFT code. DD-RSH-CAM's share of exact exchange falls from 100% at short range to 17% at long range, which is the inverse of the crystal's electronic permittivity, and is half way between at 0.4 Å.", "The study in r²SCAN has these doubts. At a charge of +2 the electron settles on La, whose empty 4f levels r²SCAN puts too low, so that charge's energy and levels aren't settled. Whether a charge more negative than +2 is stable isn't known, since that turns on an energy that this method can't give. The hybrid ran only on its structures, so a level beside a charge of +2 isn't settled here either.", "As the Fermi level rises through the gap, the defect's charge seems to go from +3 to +1, then 0. (+3/+1) isn't settled: at a charge of +2, not every starting structure settled in the search for a distortion that traps its electron. Whatever that state's energy, the charges +3 and +1 cross 2.72 eV above the valence-band top and 0.34 eV below the conduction-band bottom. The charge of +1 may not be stable at all, since the state at a charge of +2 may lie lower. (+1/0) isn't settled: at a charge of 0, a further electron may well be held like the one before it, but this method can't show by how much. It isn't known whether the defect can turn negative.", "Counting from the valence-band top, the study from r²SCAN's energies, in HSE06's gap of 2.6 eV, has (+3/+2) at 2.12 eV; (+2/+1) unsettled at 2.41 eV; (+1/0) not settled. That puts (+3/+2) 0.51 eV below HSE06's conduction-band bottom. That study's energy at a charge of +2 isn't plain r²SCAN's, whose self-interaction tends to spread a carrier. The trapped electron's energy is taken from its orbital, as calculated in the same structure without that carrier. Not all of that study's levels are settled.", "At a charge of +3, it has 4 F at 2.37 to 2.52 Å and 3 Se at 2.75 to 2.79 Å, and one La atom has moved 1.6 Å away from it. At a charge of +1, with two unpaired electrons and 78% of the atoms' spin on two La, it has 4 F at 2.46 to 2.74 Å, 1 La at 2.75 Å and 3 Se at 2.84 Å, and one La atom has moved 1.4 Å away from it.", "With self-interaction taken out, the study in r²SCAN traps an electron 0.51 eV from the conduction-band bottom, at a charge of +2. Methods can differ by half an eV or more on such a carrier, even on one structure.", "Where La has a partly filled d or f shell, its levels are less sure, since its structures and spins come from semilocal functionals, and a hybrid too can misplace such a shell. Much of the conduction-band bottom lies on La, whose 4f levels r²SCAN misplaces, so the defect's levels are less sure than usual. Not every starting structure settled in the search for a distortion that traps an electron at a charge of +3, so a lower state at a charge of +2 may have been missed.", "These further numbers aren't settled. A state at a charge of +2 isn't counted, since a carrier is bound less than in r²SCAN with its self-interaction taken out. If it is counted, then by DD-RSH-CAM's own states, at +3, +2, +1 and 0, the metastable (+3/+2) lies 0.26 eV below the conduction-band bottom, and (+1/0) lies 0.18 eV inside the conduction band. The energy of so spread an electron depends on the cell. At its one k-point, the perfect crystal's lowest empty level lies 0.75 eV above the conduction-band bottom, and the electron gains up to 0.31 eV by exchange with itself.", "The remaining notes are on the crystal's structure and ground state.", "Only estimates put some other structures of this formula higher, so one may still be lower. They rest partly on a stored DFT result in our DFT code's r²SCAN+D4, shifted by a fit to the scale of our DFT code's r²SCAN, and partly on structures that a learned potential relaxed, and DFT didn't."]}, "run_times": {"this_property": ["Our DFT code, r²SCAN DFPT permittivity and Born charges with their ground state (6 atoms, 196 k-points, further k-points of its own for the field's response): 30 s on 4 vCPUs (AMD EPYC).", "Our DFT code, RPA@r²SCAN dielectric matrix at one q-point with its ground state (6 atoms, 4 k-points, 1,143 empty bands, 150 eV screening cutoff): 8 s on 16 vCPUs (AMD EPYC).", "Our DFT code, DD-RSH-CAM single point (6 atoms, 108 k-points): 21 s on 16 vCPUs (AMD EPYC).", "Our DFT code, r²SCAN single point (6 atoms, 108 k-points): 6 s on 4 vCPUs (AMD EPYC).", "Our DFT code, HSE06 single point (6 atoms, 108 k-points): 20 s on 16 vCPUs (AMD EPYC).", "Our DFT code, r²SCAN single point with band energies (6 atoms, 196 k-points, bands at 4 k-points): 6 s on 4 vCPUs (AMD EPYC).", "Our DFT code, r²SCAN DFPT Γ-point phonons, permittivity and Born charges with their ground state (6 atoms, 196 k-points, further k-points of its own for the field's response): 24 s on 16 vCPUs (AMD EPYC).", "pydefect, finite-size charge corrections, 29 runs: 1 to 3 s each on 4 vCPUs, summing to 68 s.", "Its runs, timed or not, include those on the perfect crystal, and the semilocal search for the defect's structures."]}}